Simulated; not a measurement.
{"formula": "MgSiN2", "space_group": "I-42d", "property": "refractive index and optical absorption", "method": {"name": "r²SCAN by independent particles, moved to HSE06's gap, without excitons, local fields, phonons or spin–orbit coupling", "program": "dft", "known_error": "In our tests on 54 crystals with direct gaps over 1.2 eV, it missed the refractive index measured below the gap by 3% on average, while Abbe numbers were about a quarter too high, and absorption near the edge was often only half the measured."}, "notes": ["The remaining notes are on the crystal's structure and ground state.", "The gap in r²SCAN is typically 20 to 30% too narrow, by our tests."], "values": {"refractive_index_at_long_wavelengths": 1.99, "electronic_permittivity": 3.98, "refractive_index_at_589_nm": 2.03, "refractive_index_at_589_nm_by_polarisation": {"across c": 2.01, "along c": 2.07}, "birefringence_at_long_wavelengths": 0.05, "birefringence_at_589_nm": 0.057, "abbe_number": 41, "onset_of_direct_absorption_at_1_per_μm_eV": 5.78, "onset_above_band_gap_eV": 1.03, "onset_of_direct_absorption_at_10_per_μm_eV": 5.98, "direct_absorption_at_589_nm_per_μm": 0, "efficiency_of_an_ideal_solar_cell_0.5_μm_thick_by_direct_absorption_percent": 0.0}, "structure": {"cell": {"a": 4.592, "c": 8.012}, "sites": [["Mg", "4a", 0, 0, 0], ["Si", "4b", 0, 0, 0.5], ["N", "8d", 0.3126, 0.25, 0.125]], "relaxed_in": "r²SCAN", "starting_structure": "a calculated one from the Materials Project"}, "ground_state": {"method": "r²SCAN", "program": "dft", "energy_above_hull_meV_per_atom": 33, "magnetic_order": "none"}, "notes_on_the_results": {"notes": ["Every transition is moved up by 0.68 eV, which makes the least direct gap 4.96 eV, as in HSE06. The band gap in HSE06 is 4.74 eV, and without phonons nothing is absorbed between the two.", "The transition across r²SCAN's least direct gap, at Γ, is forbidden or nearly so: its Kane energy 2|p|²/m is under 0.01 eV. The first transition at that point whose mean Kane energy is 1 eV or more lies 0.81 eV higher.", "Direct absorption that is under 1 per μm, but can still matter in a thick piece, begins at the least direct gap of 4.96 eV.", "The polarisations' onsets lie close together: their spread, from where one reaches 1 per μm to where all do, is 0.04 eV.", "Up to 12 eV, the mean ε₂, smoothed, has peaks of 6.1 at 8.2 eV, 6.2 at 9.4 eV and 6.1 at 10.5 eV.", "The onsets share the error of HSE06's gap. In our tests on crystals other than halides to which it gave 4 to 6 eV, HSE06 missed 14 measured band gaps by 0.4 eV on average, nearly always too narrow, and 28 edges of absorption by as much, either way.", "The remaining notes are on the crystal's structure and ground state.", "The crystal lies 33 meV per atom above another structure of this formula, one from the Materials Project in space group Pna2_1."]}, "run_times": {"this_property": ["HSE06 single point with band energies (8 atoms, 75 k-points, bands at 5 k-points): 10 s on 16 vCPUs (AMD EPYC).", "r²SCAN single point with independent-particle optics, 2 runs (8 atoms, 200 k-points): 6 s (1 k-point for the optics, 14 empty bands) and 29 s (21 empty bands) on 4 vCPUs (AMD EPYC).", "Together these used 5.0 vCPU-minutes."]}}